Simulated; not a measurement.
{"formula": "Ga2SiSe", "space_group": "I-42d", "property": "lattice thermal conductivity", "of": {"temperature_K": 600}, "method": {"name": "the phonons' Boltzmann equation with three-phonon, four-phonon and isotope scattering, and wave-like tunnelling between branches, on forces from r²SCAN", "program": "The DFT code, phono3py 4.13 and FourPhonon 1.3, with our own scripts for the force constants", "known_error": "In our test of r²SCAN near 300 K on 44 crystals that are bonded in three dimensions, it lay typically 13% above single crystals' measured values and 50% above polycrystals', and one in ten was off by a factor of 2."}, "notes": ["The crystal is taken as perfectly ordered, and any mixing of its elements on one kind of site, as in a solid solution, would usually lower the conductivity, and greatly if their masses differ widely.", "The conductivity is a mean over directions, for the perfect lattice as it is at 0 K, whether or not that survives to this temperature.", "The force constants were fitted to the forces in 140 randomly displaced supercells, with Born charges found by perturbation theory with r²SCAN.", "The strongest bonds set the cubic forces' share, which says little of a loosely held atom.", "The carriers' medians are weighted by the heat that each mode carries, and that of the free path needn't be the product of the other two. These medians follow whichever modes still carry the heat, so more scattering can raise them.", "Branches are counted from the lowest at each wavevector.", "The phonons' mesh has 1,210 wavevectors, and a listed mode's share of the heat is that of all its equivalent wavevectors together. The modes nearest Γ also stand for the longer waves that the mesh misses, so their shares, and those of the lowest frequencies, depend on the mesh. The four-phonon rates are sampled at random, so the lifetime and share of a mode that is scattered mostly that way can be far off.", "Tunnelling between branches is in the conductivity, and is left out of the shares of the heat and of the medians.", "The grains' walls are taken to scatter every phonon. The values by axis within one grain have the bulk crystal's tunnelling.", "Wavevectors q are in the reciprocal axes of the conventional cell.", "The remaining notes are on the crystal's structure and ground state.", "The gap in r²SCAN is typically 20 to 30% too narrow, by our tests."], "structure": {"cell": {"a": 5.679, "c": 11.481}, "sites": [["Ga", "8d", 0.2233, 0.25, 0.125], ["Si", "4a", 0, 0, 0], ["Se", "4b", 0, 0, 0.5]], "relaxed_in": "r²SCAN", "starting_structure": "a calculated one from the Alexandria database"}, "values": {"conductivity_W_per_m_K": 5.2, "conductivity_by_axis_W_per_m_K": {"a": 5.4, "b": 5.4, "c": 5.0}, "isotopically_pure_conductivity_W_per_m_K": 5.3, "conductivity_in_100_nm_grains_W_per_m_K": 3.3, "conductivity_by_axis_within_one_100_nm_grain_W_per_m_K": {"a": 3.4, "b": 3.4, "c": 3.0}, "frequency_below_which_heat_is_carried_in_100_nm_grains_cm-1": {"50%": 61, "90%": 138}, "percent_of_heat_by_the_lowest_three_branches_in_100_nm_grains": 64, "lattice_thermal_diffusivity_mm2_per_s": 3.0, "isochoric_heat_capacity_MJ_per_m3_K": 1.75, "heat_carriers": {"median_free_path_nm": 51, "median_speed_km_per_s": 2.5, "median_lifetime_ps": 18, "percent_of_heat_capacity_that_carries_half_the_heat": 1.1}, "frequency_below_which_heat_is_carried_cm-1": {"50%": 50, "90%": 119}, "percent_of_heat_by_frequency_cm-1": {"0 to 20": 11, "20 to 40": 27, "40 to 60": 28, "60 to 80": 12, "80 to 100": 8, "100 to 120": 4, "120 to 140": 4, "140 to 160": 3, "over 160": 2}, "percent_of_heat_by_branch": {"1": 33, "2": 21, "3": 22, "4": 3, "5": 3, "6": 2, "7 to 24": 15}, "modes_that_carry_the_most_heat": [{"branch": 3, "at": "q = (1/11, 0, 0)", "equivalent_wavevectors": 4, "frequency_cm-1": 25, "speed_km_per_s": 4.7, "lifetime_ps": 95, "percent_of_heat": 5.4}, {"branch": 1, "at": "q = (1/11, 0, 1/5)", "equivalent_wavevectors": 8, "frequency_cm-1": 19, "speed_km_per_s": 2.4, "lifetime_ps": 170, "percent_of_heat": 4.6}, {"branch": 3, "at": "q = (1/11, 0, 1/5)", "equivalent_wavevectors": 8, "frequency_cm-1": 40, "speed_km_per_s": 4.9, "lifetime_ps": 26, "percent_of_heat": 2.9}, {"branch": 3, "at": "q = (0, 0, 1/5)", "equivalent_wavevectors": 2, "frequency_cm-1": 28, "speed_km_per_s": 4.8, "lifetime_ps": 77, "percent_of_heat": 2.5}, {"branch": 1, "at": "q = (1/11, 1/11, 0)", "equivalent_wavevectors": 4, "frequency_cm-1": 17, "speed_km_per_s": 2.2, "lifetime_ps": 170, "percent_of_heat": 1.9}, {"branch": 3, "at": "q = (1/11, 1/11, 0)", "equivalent_wavevectors": 4, "frequency_cm-1": 39, "speed_km_per_s": 5.0, "lifetime_ps": 32, "percent_of_heat": 1.8}, {"branch": 2, "at": "q = (1/11, 0, 0)", "equivalent_wavevectors": 4, "frequency_cm-1": 17, "speed_km_per_s": 3.2, "lifetime_ps": 66, "percent_of_heat": 1.8}, {"branch": 1, "at": "q = (2/11, 1/11, 1/5)", "equivalent_wavevectors": 16, "frequency_cm-1": 34, "speed_km_per_s": 2.6, "lifetime_ps": 36, "percent_of_heat": 1.7}], "heat_capacity_weighted_anharmonic_linewidth_percent_of_frequency": 2.0, "cubic_forces_at_classical_thermal_displacements_percent_of_harmonic": 25, "four_phonon_percent_of_heat_carrying_phonons_scattering": 17, "tunnelling_percent_of_conductivity": 4}, "ground_state": {"method": "r²SCAN", "program": "dft", "energy_above_hull_meV_per_atom": 37, "magnetic_order": "none"}, "notes_on_the_results": {"notes": ["The conductivity would be 22% higher without four-phonon scattering, and unchanged in the relaxation-time approximation.", "Our own correction for the longest sound waves, which phono3py's mesh samples poorly, gives 11% of the conductivity.", "Tunnelling isn't calculated again for the mean values without four-phonon scattering, with one isotope of each element and in grains, but is held at 0.19 W/(m K).", "By the fitted force constants, the lowest optical mode at Γ is 74 cm⁻¹, moving the atoms mostly perpendicular to c, with 73% of its kinetic energy on Ga and 23% on Se; and the lowest mode of the waves that double the cell, at q = (1/2, 1/2, 0), is 58 cm⁻¹, moving the atoms mostly perpendicular to c, with 61% of its kinetic energy on Ga and 31% on Se.", "A separate calculation of its harmonic spectrum, by frozen waves, found no imaginary mode at its own wavevectors."]}, "run_times": {"this_property": ["Drawing of randomly displaced supercells: 1 s on 4 vCPUs (AMD EPYC).", "r²SCAN single point, 80 runs: from 7 s (32 atoms, 12 k-points) to 19 s (40 atoms, 9 k-points) on 16 vCPUs, summing to 16 min.", "r²SCAN single point, 64 runs: from 15 s (24 atoms, 9 k-points) to 37 s (40 atoms, 6 k-points) on 4 vCPUs (AMD EPYC), summing to 24 min.", "r²SCAN DFPT permittivity and Born charges with their ground state (8 atoms, 147 k-points, further k-points of its own for the field's response): 35 s on 16 vCPUs (AMD EPYC).", "phono3py and FourPhonon, phonon Boltzmann transport with three-phonon scattering and randomly sampled four-phonon processes, after a fit of force constants to given forces (8 atoms, 1,210 three-phonon q-points): 2.9 min on 16 vCPUs (Intel Xeon).", "Together these used 6.9 vCPU-hours."]}}